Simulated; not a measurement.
{"formula": "FeInGaF6", "space_group": "C2", "property": "relaxed structure and formation energy", "method": {"name": "r²SCAN+U (U = 2.5 eV on Fe)", "program": "dft", "known_error": "On oxides and halides with a U in our tests, it missed measured formation enthalpies by 0.03 eV per atom and volumes by 1% on average. Its competing phases and elements may have used any of our builds. Put on one zero, their energies agreed within 0.13 meV per atom in nine of ten, but about one magnetic run in fifty ended in another state."}, "notes": ["A learned potential took the relaxation's first steps, and DFT finished it. No distortion of lower symmetry was looked for, except any that an order of spins or orbitals brings, so the crystal may be unstable against one.", "The hull is built from a list of measured and predicted phases of these elements, in the same method. Most of those were relaxed by a learned potential and then loosely by DFT, which in a few left the potential's cell as it was.", "The energies of the metals with a U, and of O₂, F₂ and Cl₂, each have a shift that is fitted to measured formation enthalpies.", "In our tests on fluorides of Cr and Co, the method favoured the metal's higher valence by about 0.2 eV per metal atom, which bears on the energy above the hull.", "A label such as F1 counts that element's sites, in the structure's order.", "The crystal's structure is within 0.1 Å of space group P312.", "Our list of phases has no other structure of this formula, so none was compared.", "In our tests on five chlorides and bromides, the gap in r²SCAN with a U was up to 1.5 eV too narrow. We have tested no fluoride, whose gap may be several eV too narrow.", "r²SCAN+U can choose the wrong magnetic order, or give one to a crystal that really has none.", "With a U, an order of the d orbitals can distort a crystal far more than it really does."], "caution": "Some of these results are doubtful; see the notes after them.", "values": {"formation_energy_eV_per_atom": -2.525, "energy_above_hull_meV_per_atom": 37, "band_gap_eV": 3.02, "gap_is_direct": false, "least_direct_gap_eV": 3.22, "density_g_per_cm3": 4.02, "volume_Å3_per_atom": 16.28, "magnetic_order": "ferromagnetic", "kind_of_order_is_decided_in_this_method": false, "net_moment_μB_per_formula_unit": 4.0, "dimensions_of_bonding": 3, "is_polar": false, "nearest_neighbours_Å": {"Ga–F": 1.89, "Fe–F": 2.07, "In–F": 2.74}, "neighbours": {"Fe": "6 F (4 at 2.07 and 2 at 2.11 Å) [FeF₆ octahedron, angles 74 to 97°]", "In": "6 F (2 at 2.74 and 4 at 2.77 Å) [InF₆ octahedron, angles 78 to 105°]", "Ga": "6 F (2 at 1.89 and 4 at 1.91 Å) [GaF₆ octahedron, angles 81 to 95°]", "F1": "1 Ga at 1.91 Å, 1 Fe at 2.07 Å (Ga–F–Fe 103°) and 1 In at 2.77 Å", "F2": "1 Ga at 1.89 Å, 1 Fe at 2.11 Å (Ga–F–Fe 101°) and 1 In at 2.74 Å", "F3": "1 Ga at 1.91 Å, 1 Fe at 2.07 Å (Ga–F–Fe 102°) and 1 In at 2.77 Å"}, "shortest_distances_of_other_pairs_Å": {"Fe–Ga": 3.1}, "lowest_mixture_of_other_formulas": [{"formula": "InGaF4", "space_group": "C2/c", "share_of_atoms": 0.667, "formation_energy_eV_per_atom": -2.575, "structure_is_from": "OQMD"}, {"formula": "FeF2", "space_group": "P4_2/mnm", "share_of_atoms": 0.333, "formation_energy_eV_per_atom": -2.537, "structure_is_from": "the Materials Project"}], "energy_above_that_mixture_meV_per_atom": 37}, "structure": {"cell": {"a": 5.357, "b": 9.316, "c": 5.87, "beta": 90.08}, "sites": [["Fe", "2a", 0, 0, 0], ["In", "2b", 0, 0.6645, 0.5], ["Ga", "2a", 0, 0.3333, 0], ["F", "4c", 0.121, 0.1781, 0.8196], ["F", "4c", 0.1656, 0.47, 0.8154], ["F", "4c", 0.2027, 0.8473, 0.8228]], "relaxed_in": "r²SCAN+U (U = 2.5 eV on Fe)", "before_relaxation": {"source": "a calculated one from the Alexandria database", "space_group": "P312", "cell": {"a": 5.461, "c": 5.91}, "sites": [["Fe", "1a", 0, 0, 0], ["In", "1d", "1/3", "2/3", 0.5], ["Ga", "1e", "2/3", "1/3", 0], ["F", "6l", 0.357, 0.0576, 0.8173]]}}, "notes_on_the_results": {"notes": ["Another state ties with parallel spins, which are shown by convention.", "The lowest orders that were compared lie within 1 meV per magnetic atom of each other, so in this method the crystal would order only below about 10 K, if at all, unless other pairs of spins couple more strongly.", "The crystal's relaxation began in space group P312 with 9 atoms in the primitive cell, and didn't keep that symmetry.", "Through its 6 F, Fe shares edges with 3 Ga, and corners with 6 In. Through its 6 F, In shares corners with 6 Fe and 6 Ga. Through its 6 F, Ga shares edges with 3 Fe, and corners with 6 In.", "The formation energy is relative to Fe's fitted energy, tetragonal In, α-Ga and F₂'s fitted energy.", "The magnetic order is undecided, since the lowest states are too close to rank with confidence.", "The gap depends on the order: in r²SCAN+U and on the same k-points, another state, with opposed spins and no net moment, has a gap that is 0.06 eV wider.", "Occupations of the d shells' natural orbitals, out of 1 for each spin, with U = 2.5 eV on Fe: Fe, majority 1.00 × 5 and minority 0.99, 0.08, 0.07, 0.03, 0.02.", "The electrons with a U may settle in several states, and this is the lowest that a search found in this cell. The orbitals with a U have less symmetry than the starting structure, and the atoms were free to follow.", "The band gap runs from the top of the valence bands at a point near k = (0.58, 0.04, −0.21) in the minority spin to the bottom of the conduction bands at the zone-boundary point k = (0, 0, 0.5) in the other. The least direct gap within one spin lies at the zone-boundary point k = (0, 0, 0.5). Here k is in the reciprocal axes of the conventional cell."]}, "run_times": {"relaxation_and_ground_state": ["The learned potential PET-OMat, first guess at the structure, which DFT may not use (9 atoms): 11 s on 4 vCPUs (AMD EPYC).", "r²SCAN+U single point, 16 runs: from 8 s (9 atoms, 60 k-points, light settings) to 26 s (18 atoms, 30 k-points, spin-polarised, light settings) on 4 vCPUs (AMD EPYC), summing to 4.5 min.", "r²SCAN+U single point, 2 runs (18 atoms, 40 k-points, spin-polarised, light settings): 11 to 15 s each on 16 vCPUs (AMD EPYC).", "r²SCAN+U search for the lowest filling of the orbitals, 3 runs (9 atoms, 3×3×3 k-mesh, spin-polarised, light settings): 15 to 97 s each on 4 vCPUs (AMD EPYC), summing to 2.7 min.", "r²SCAN+U relaxation (9 atoms, 81 k-points, spin-polarised, 7 steps): 53 s on 4 vCPUs (AMD EPYC).", "r²SCAN+U relaxation, 5 runs (spin-polarised): from 10 s (9 atoms, 60 k-points, 2 steps) to 44 s (18 atoms, 144 k-points, 2 steps) on 16 vCPUs (AMD EPYC), summing to 2.0 min.", "r²SCAN+U single point with band energies, 2 runs (9 atoms, 288 k-points, spin-polarised): 17 s (bands at 22 k-points) and 27 s (bands at 116 k-points) on 16 vCPUs (AMD EPYC).", "Together these used 85 vCPU-minutes."]}}